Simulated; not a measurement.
{"formula": "Ca2Pt4Ge3As", "space_group": "P-4m2", "property": "relaxed structure and formation energy", "method": {"name": "r²SCAN", "program": "our DFT code", "known_error": "On alloys and other crystals with few anions or none in our tests, it missed measured formation enthalpies by 0.05 eV per atom and volumes by 1.5% on average. Its competing phases and elements may have used any of our builds. Put on one zero, their energies agreed within 0.13 meV per atom in nine of ten, but about one magnetic run in fifty ended in another state."}, "notes": ["A learned potential took the relaxation's first steps, and DFT finished it. No distortion of lower symmetry was looked for, except any that an order of spins or orbitals brings, so the crystal may be unstable against one.", "The values with spin–orbit coupling rest on a further run, with no atom moved. All the others leave it out. In our tests on six compounds, our DFT code and VASP differed by 0.01 eV per atom on average in the coupling's effect on the formation energy.", "The hull is built from a list of measured and predicted phases of these elements, in the same method. Most of those were relaxed by a learned potential and then loosely by DFT, which in a few left the potential's cell as it was.", "In our tests the cohesive energies of 22 transition metals missed by 0.4 eV per atom on average, and a compound carries its elements' errors in proportion.", "The states at the Fermi level are averaged over about 0.1 eV.", "A label such as Pt1 counts that element's sites, in the structure's order.", "Our list of phases has no other structure of this formula, so none was compared."], "values": {"formation_energy_eV_per_atom": -0.816, "energy_above_hull_meV_per_atom": 51, "cohesive_energy_eV_per_atom": 4.96, "band_gap_eV": 0.0, "states_at_fermi_level_per_eV_per_atom": 0.41, "unenhanced_sommerfeld_coefficient_mJ_per_K2_per_mol_of_atoms": 0.98, "density_g_per_cm3": 10.07, "volume_Å3_per_atom": 19.02, "magnetic_order": "none", "formation_energy_with_spin_orbit_eV_per_atom": -0.797, "band_gap_with_spin_orbit_eV": 0.0, "states_at_fermi_level_with_spin_orbit_per_eV_per_atom": 0.43, "dimensions_of_bonding": 3, "is_polar": false, "nearest_neighbours_Å": {"Pt–Ge": 2.45, "Pt–As": 2.52, "Ca–Ge": 3.28}, "neighbours": {"Ca": "6 Ge (2 at 3.28 and 4 at 3.35 Å), 2 As at 3.28 Å and 8 Pt (4 at 3.32 and 4 at 3.33 Å) [1 more Ge at 3.72 Å]", "Pt1 and Pt2": "4 Ge at 2.52 Å, 4 Pt at 3.11 Å and 4 Ca at 3.32 Å", "Pt3": "3 Ge (1 at 2.45 and 2 at 2.52 Å), 2 As at 2.52 Å and 4 Ca at 3.33 Å", "Ge1": "4 Pt at 2.52 Å, 4 As at 3.11 Å and 4 Ca at 3.28 Å", "Ge2": "5 Pt (1 at 2.45 and 4 at 2.52 Å) and 4 Ca at 3.35 Å [1 more Ca at 3.72 Å]", "As": "4 Pt at 2.52 Å, 4 Ge at 3.11 Å and 4 Ca at 3.28 Å"}, "shortest_distances_of_other_pairs_Å": {"Ge–Ge": 3.97}, "lowest_mixture_of_other_formulas": [{"formula": "CaPt2Ge2", "space_group": "P2_1/c", "share_of_atoms": 0.65, "formation_energy_eV_per_atom": -0.848, "structure_is_from": "OQMD"}, {"formula": "CaPtAs", "space_group": "I4_1md", "share_of_atoms": 0.12, "formation_energy_eV_per_atom": -1.153, "structure_is_from": "Alexandria"}, {"formula": "CaPt3Ge2", "space_group": "C2/m", "share_of_atoms": 0.12, "formation_energy_eV_per_atom": -0.8, "structure_is_from": "Alexandria"}, {"formula": "CaPt4As6", "space_group": "C2/c", "share_of_atoms": 0.11, "formation_energy_eV_per_atom": -0.748, "structure_is_by_analogy": true}], "energy_above_that_mixture_meV_per_atom": 51}, "structure": {"cell": {"a": 4.396, "c": 9.845}, "sites": [["Ca", "2g", 0, 0.5, 0.2532], ["Pt", "1a", 0, 0, 0], ["Pt", "1b", 0.5, 0.5, 0], ["Pt", "2g", 0, 0.5, 0.6255], ["Ge", "1c", 0.5, 0.5, 0.5], ["Ge", "2g", 0, 0.5, 0.8749], ["As", "1d", 0, 0, 0.5]], "relaxed_in": "r²SCAN", "before_relaxation": {"source": "a calculated one from the Alexandria database", "space_group": "P-4m2", "cell": {"a": 4.391, "c": 10.124}, "sites": [["Ca", "2g", 0, 0.5, 0.2506], ["Pt", "1a", 0, 0, 0], ["Pt", "1b", 0.5, 0.5, 0], ["Pt", "2g", 0, 0.5, 0.6303], ["Ge", "1c", 0.5, 0.5, 0.5], ["Ge", "2g", 0, 0.5, 0.8735], ["As", "1d", 0, 0, 0.5]]}}, "notes_on_the_results": {"notes": ["Through its 4 As, Ge1 shares edges with 4 Ge, and corners with 4 Ge (Ge–As–Ge 180°). That count leaves out Ca and Pt.", "The formation energy is relative to fcc Ca, fcc Pt, diamond Ge and black As (not its usual form).", "No lower state came from starting with parallel spins."]}, "run_times": {"relaxation_and_ground_state": ["The learned potential PET-MAD, first guess at the structure, which DFT may not use (10 atoms): 9 s on 4 vCPUs (AMD EPYC).", "Our DFT code, r²SCAN single point, 5 runs (10 atoms): from 14 s (192 k-points, light settings) to 30 s (486 k-points) on 4 vCPUs (AMD EPYC), summing to 1.7 min.", "Our DFT code, r²SCAN relaxation (10 atoms, 196 k-points, 5 steps): 29 s on 4 vCPUs (AMD EPYC).", "Our DFT code, r²SCAN relaxation (10 atoms, 486 k-points, 5 steps): 20 s on 16 vCPUs (AMD EPYC).", "Our DFT code, r²SCAN single point with band energies (10 atoms, 256 k-points, bands at 126 k-points): 18 s on 16 vCPUs (AMD EPYC).", "Our DFT code, r²SCAN single point with density of states (10 atoms, 147 k-points, 1,176-point k-mesh for the density of states): 36 s on 4 vCPUs (AMD EPYC).", "Our DFT code, r²SCAN+SOC single point with density of states (10 atoms, 147 k-points, 1,176-point k-mesh for the density of states): 47 s on 16 vCPUs (AMD EPYC).", "Together these used 35 vCPU-minutes."]}}